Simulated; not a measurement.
{"formula": "MnCo3", "space_group": "Pmmn", "property": "electric field gradients and quadrupole couplings", "method": {"name": "r²SCAN", "program": "dft", "known_error": "In our tests on 74 crystals, none a known magnet or with a U, 83 quadrupole couplings lay typically 10% from the measured ones, but small ones can be far off, and in four salts with nearly degenerate d orbitals Fe's Mössbauer splittings were mostly 1.6 to 3 times too large."}, "notes": ["The gradients are for atoms at rest. Vzz is the tensor's principal value of largest size. A coupling is the size of eQVzz/h, for the isotope's tabulated quadrupole moment Q (Stone, IAEA, INDC(NDS)-0833, 2021). A site's number counts its element's sites in the structure's order.", "The gradients are those of the magnetic state, whose order, uneven filling of the orbitals or slight distortion can give a site a gradient or an asymmetry that the structure's symmetry forbids. Where it makes a site's atoms differ, the largest is given. An NQR line leaves out the hyperfine field of that order, which would split it.", "The remaining notes are on the crystal's structure and ground state.", "r²SCAN puts the magnetic metals Cr, Fe and Co too low in energy beside many of their compounds, so one that has been made can seem unstable, most of all where that element is among its competing phases.", "r²SCAN can give a metal moments that are too large, or that the real one lacks, and can choose the wrong order."], "caution": "Some of these results are doubtful; see the notes after them.", "structure": {"origin_choice": 2, "cell": {"a": 4.146, "b": 4.825, "c": 4.653}, "sites": [["Mn", "2a", 0.25, 0.25, 0.1247], ["Co", "2b", 0.25, 0.75, 0.1571], ["Co", "4e", 0.25, -0.011, 0.6332]], "relaxed_in": "r²SCAN", "starting_structure": "a calculated one from the Alexandria database"}, "values": {"sites": {"Mn": {"Vzz_1e21_V_per_m2": 0.47, "asymmetry": 0.94, "isotope": "55Mn", "quadrupole_coupling_size_MHz": 3.76, "highest_NQR_line_MHz": 1.0}, "Co1": {"Vzz_1e21_V_per_m2": 1.86, "asymmetry": 0.24, "Vzz_axis": "along b (towards a neighbouring Mn)", "isotope": "59Co", "quadrupole_coupling_size_MHz": 18.9, "highest_NQR_line_MHz": 4.02}, "Co2": {"Vzz_1e21_V_per_m2": 3.15, "asymmetry": 0.33, "Vzz_axis": "at 14° to its shortest bond (to Co)", "isotope": "59Co", "quadrupole_coupling_size_MHz": 32.0, "highest_NQR_line_MHz": 6.79}}}, "ground_state": {"method": "r²SCAN", "program": "dft", "energy_above_hull_meV_per_atom": 181, "magnetic_order": "ferromagnetic"}, "notes_on_the_results": {"notes": ["By Löwdin's projections, Co1's d orbitals hold 7.82 electrons, and dxy + dx²−y² − (dxz + dyz)/2 − dz² is +0.02, with z along the axis of Vzz; Co2's d orbitals hold 7.75 electrons, and dxy + dx²−y² − (dxz + dyz)/2 − dz² is +0.09, with z along the axis of Vzz. These counts move charge from anions to cations, so they compare only between sites with like neighbours, and to about 0.03 electron. A positive imbalance makes Vzz more positive, but uneven p orbitals, which aren't counted, often outweigh it.", "At Mn, a coarser mesh of k-points may change the gradient by up to a quarter, or by 0.04 × 10²¹ V/m² where it is small.", "Where the asymmetry is near 1, Vzz's sign and axis say little.", "The remaining notes are on the crystal's structure and ground state.", "Another structure of this formula, one from the Materials Project in space group Pm-3m, lies 39 meV per atom below the crystal."]}, "run_times": {"this_property": ["r²SCAN single point with electric field gradients, 2 runs (8 atoms, spin-polarised): 36 s (1,980 k-points) and 1.8 min (4,032 k-points) on 16 vCPUs (AMD EPYC).", "r²SCAN single point (8 atoms, 972 k-points, spin-polarised): 37 s on 16 vCPUs (AMD EPYC).", "Together these used 48 vCPU-minutes."]}}